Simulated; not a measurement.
{"formula": "Y2SnF8", "space_group": "C2/m", "property": "Mössbauer parameters", "of": {"nucleus": "119Sn"}, "method": {"name": "r²SCAN", "program": "dft", "known_error": "In our tests its isomer shifts missed 27 measured ones by 0.12 mm/s on average, and its splittings were typically a quarter off, and too large for tin(II)."}, "notes": ["The parameters are for atoms at rest. Velocities are for the γ ray of 23.87 keV. The splitting has the sign of eQVzz, for the excited level's tabulated quadrupole moment Q of −132 mb (Stone, IAEA, INDC(NDS)-0833, 2021).", "The isomer shift is against CaSnO₃ or SnO₂, from the density at the nucleus by a straight line that is fitted to the measured shifts of 27 sites. How well it ranks similar crystals hasn't been tested.", "Spin–orbit coupling is left out, which can move the gradients at and beside Sn. In our tests it moved some heavy elements' by next to nothing, and Bi's in Bi₂Se₃ by over half.", "The remaining notes are on the crystal's structure and ground state.", "The gap of a halide in r²SCAN is typically 25 to 35% too narrow, by our tests."], "structure": {"cell": {"a": 14.723, "b": 3.677, "c": 5.62, "beta": 109.8}, "sites": [["Y", "4i", 0.3193, 0, 0.3124], ["Sn", "2a", 0, 0, 0], ["F", "4i", 0.1026, 0, 0.4666], ["F", "4i", 0.1841, 0, 0.9604], ["F", "4i", 0.2867, 0, 0.6729], ["F", "4i", 0.4538, 0, 0.2114]], "relaxed_in": "r²SCAN", "starting_structure": "a calculated one from the Alexandria database"}, "values": {"sites": {"Sn": {"isomer_shift_mm_per_s": 4.7, "quadrupole_splitting_mm_per_s": -0.65, "Vzz_1e21_V_per_m2": 7.81, "asymmetry": 0.16, "Vzz_axis": "at 80° to its shortest bond (to F)"}}}, "ground_state": {"method": "r²SCAN", "program": "dft", "energy_above_hull_meV_per_atom": 59, "magnetic_order": "none"}, "notes_on_the_results": {"notes": ["By Löwdin's projections, Sn's valence shell holds 1.91 s and 0.87 p electrons, of which the p orbital along the axis of Vzz holds 0.25 electrons, and the two across it 0.31 each on average. These counts move charge from anions to cations, so they compare only between sites with like neighbours, and to about 0.03 electron. In our tests an imbalance of under 0.2 electron followed the gradient poorly. In a few test crystals an s electron was worth about +3.6 mm/s of shift, and a p electron −0.4."]}, "run_times": {"this_property": ["r²SCAN single point with electric field gradients (11 atoms, 288 k-points): 15 s on 4 vCPUs (AMD EPYC).", "r²SCAN single point (11 atoms, 288 k-points): 17 s on 4 vCPUs (AMD EPYC).", "Together these used 2.1 vCPU-minutes."]}}